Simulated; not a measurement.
{"formula": "Ba3NiRu2O9", "space_group": "P6_3/mmc", "property": "relaxed structure and formation energy", "method": {"name": "r²SCAN+U (U = 2.4 eV on Ni)", "program": "dft", "known_error": "On oxides and halides with a U in our tests, it missed measured formation enthalpies by 0.03 eV per atom and volumes by 1% on average. Its competing phases and elements may have used any of our builds. Put on one zero, their energies agreed within 0.13 meV per atom in nine of ten, but about one magnetic run in fifty ended in another state."}, "notes": ["A learned potential took the relaxation's first steps, and DFT finished it. No distortion of lower symmetry was looked for, except any that an order of spins or orbitals brings, so the crystal may be unstable against one.", "The hull is built from a list of measured and predicted phases of these elements, in the same method. Most of those were relaxed by a learned potential and then loosely by DFT, which in a few left the potential's cell as it was.", "The energies of the metals with a U, and of O₂, F₂ and Cl₂, each have a shift that is fitted to measured formation enthalpies.", "A label such as Ba1 counts that element's sites, in the structure's order.", "The formation energy is relative to bcc Ba, Ni's fitted energy, hcp Ru and O₂'s fitted energy.", "Our list of phases has no other structure of this formula, so none was compared.", "A non-collinear magnetic order, of which none was calculated, may be lower.", "Its gap is called direct or indirect in the zone of the magnetic cell, which is twice as large as the crystal's primitive cell and folds its bands.", "The calculation leaves out spin–orbit coupling, which is strong on Ru, and can change or remove the moments, and with them the order and any gap.", "r²SCAN+U can choose the wrong magnetic order, or give one to a crystal that really has none."], "caution": "Some of these results are doubtful; see the notes after them.", "structure": {"cell": {"a": 5.757, "c": 14.155}, "sites": [["Ba", "2b", 0, 0, 0.25], ["Ba", "4f", "1/3", "2/3", 0.0889], ["Ni", "2a", 0, 0, 0], ["Ru", "4f", "1/3", "2/3", 0.6538], ["O", "6h", 0.5163, 0.0326, 0.25], ["O", "12k", 0.1708, 0.3416, 0.5832]], "relaxed_in": "r²SCAN+U (U = 2.4 eV on Ni)", "before_relaxation": {"source": "a calculated one from the Materials Project", "space_group": "P6_3/mmc", "cell": {"a": 5.767, "c": 14.145}, "sites": [["Ba", "2b", 0, 0, 0.25], ["Ba", "4f", "1/3", "2/3", 0.0895], ["Ni", "2a", 0, 0, 0], ["Ru", "4f", "1/3", "2/3", 0.653], ["O", "6h", 0.516, 0.032, 0.25], ["O", "12k", 0.1701, 0.3402, 0.5822]]}}, "values": {"formation_energy_eV_per_atom": -2.165, "energy_above_hull_meV_per_atom": 0, "band_gap_eV": 1.29, "gap_is_direct": false, "least_direct_gap_eV": 1.36, "density_g_per_cm3": 6.68, "volume_Å3_per_atom": 13.54, "magnetic_order": "antiferromagnetic", "kind_of_order_is_decided_in_this_method": true, "net_moment_μB_per_formula_unit": 0.0, "dimensions_of_bonding": 3, "is_polar": false, "nearest_neighbours_Å": {"Ru–O": 1.9, "Ni–O": 2.07, "Ba–O": 2.88}, "neighbours": {"Ba1": "12 O (6 at 2.88 and 6 at 2.91 Å) [BaO₁₂ anticuboctahedron]", "Ba2": "12 O (6 at 2.88, 3 at 2.92 and 3 at 2.93 Å) [BaO₁₂ cuboctahedron]", "Ni": "6 O at 2.07 Å [NiO₆ octahedron]", "Ru": "6 O (3 at 1.90 and 3 at 2.03 Å) [RuO₆ octahedron, angles 80 to 95°]", "O1": "2 Ru at 2.03 Å (84° apart) and 4 Ba (2 at 2.88 and 2 at 2.92 Å)", "O2": "1 Ru at 1.90 Å, 1 Ni at 2.07 Å (Ru–O–Ni 177°) and 4 Ba (2 at 2.88, 1 at 2.91 and 1 at 2.93 Å)"}, "shortest_distances_of_other_pairs_Å": {"Ru–Ru": 2.72, "Ba–Ru": 3.44, "Ba–Ni": 3.54, "Ni–Ru": 3.97}, "lowest_mixture_of_other_formulas": [{"formula": "Ba5Ru3O12", "space_group": "Pnma", "share_of_atoms": 0.444, "formation_energy_eV_per_atom": -2.309, "structure_is_by_analogy": true}, {"formula": "Ba4Ru3O12", "space_group": "R-3m", "share_of_atoms": 0.422, "formation_energy_eV_per_atom": -2.157, "structure_is_from": "our own calculations"}, {"formula": "NiO", "space_group": "Fm-3m", "share_of_atoms": 0.133, "formation_energy_eV_per_atom": -1.234, "structure_is_from": "the Materials Project"}], "energy_above_that_mixture_meV_per_atom": -63}, "notes_on_the_results": {"notes": ["Through its 12 O, Ba1 shares faces with 6 Ba, 2 Ni and 6 Ru, and corners with 12 Ba. Through its 12 O, Ba2 shares faces with 7 Ba, 3 Ni and 4 Ru, and corners with 9 Ba and 3 Ru. Through its 6 O, Ni shares faces with 8 Ba, and corners with 6 Ru. Through its 6 O, Ru shares faces with 7 Ba and 1 Ru, and corners with 3 Ba and 3 Ni.", "The relaxed crystal is itself among the listed phases, one from the Materials Project, and the Materials Project or the COD lists a sample in its space group.", "In its magnetic order, a distortion shifts atoms by up to 0.05 Å, which is averaged out in the structure that is given.", "Occupations of the d shells' natural orbitals, out of 1 for each spin, with U = 2.4 eV on Ni: Ni, majority 1.00 × 3, 0.99 × 2 and minority 0.99 × 2, 0.98, 0.13 × 2.", "The crystal has moments on Ru, which has no U, and in our tests on such compounds the gap in r²SCAN+U was typically a third of HSE06's."]}, "run_times": {"relaxation_and_ground_state": ["The learned potential PET-OMat, first guess at the structure, which DFT may not use (30 atoms): 10 s on 4 vCPUs (AMD EPYC).", "r²SCAN+U single point, 6 runs (30 atoms): from 18 s (50 k-points, light settings) to 55 s (50 k-points, spin-polarised, light settings) on 4 vCPUs (AMD EPYC), summing to 3.7 min.", "r²SCAN+U single point, 20 runs (spin-polarised): from 11 s (30 atoms, 50 k-points, light settings) to 52 s (60 atoms, 72 k-points) on 16 vCPUs (AMD EPYC), summing to 8.1 min.", "r²SCAN+U relaxation, 4 runs (spin-polarised): from 18 s (30 atoms, 32 k-points, 5 steps) to 39 s (60 atoms, 12 k-points, 6 steps) on 16 vCPUs (AMD EPYC), summing to 1.8 min.", "r²SCAN+U single point with band energies, 2 runs (60 atoms, 72 k-points, spin-polarised): 79 s (bands at 22 k-points) and 1.9 min (bands at 39 k-points) on 16 vCPUs (AMD EPYC).", "Together these used 3.8 vCPU-hours."]}}